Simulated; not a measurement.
{"formula": "MnCrN2", "space_group": "P6_3/mmc", "property": "electric field gradients and quadrupole couplings", "method": {"name": "r²SCAN", "program": "dft", "known_error": "In our tests on 74 crystals, none a known magnet or with a U, 83 quadrupole couplings lay typically 10% from the measured ones, but small ones can be far off, and in four salts with nearly degenerate d orbitals Fe's Mössbauer splittings were mostly 1.6 to 3 times too large."}, "notes": ["The gradients are for atoms at rest. Vzz is the tensor's principal value of largest size. A coupling is the size of eQVzz/h, for the isotope's tabulated quadrupole moment Q (Stone, IAEA, INDC(NDS)-0833, 2021).", "The gradients are those of the magnetic state, whose order, uneven filling of the orbitals or slight distortion can give a site a gradient or an asymmetry that the structure's symmetry forbids. Where it makes a site's atoms differ, the largest is given. An NQR line leaves out the hyperfine field of that order, which would split it.", "The remaining notes are on the crystal's structure and ground state.", "A non-collinear magnetic order, of which none was calculated, may be lower.", "r²SCAN can give a metal moments that are too large, or that the real one lacks, and can choose the wrong order."], "caution": "Some of these results are doubtful; see the notes after them.", "values": {"sites": {"Mn": {"Vzz_1e21_V_per_m2": -3.09, "asymmetry": 0.15, "Vzz_axis": "at 41° to its shortest bond (to N)", "isotope": "55Mn", "quadrupole_coupling_size_MHz": 24.6, "highest_NQR_line_MHz": 7.35}, "Cr": {"Vzz_1e21_V_per_m2": 1.27, "asymmetry": 0.7, "isotope": "53Cr", "quadrupole_coupling_size_MHz": 4.61, "highest_NQR_line_MHz": 2.49}, "N": {"Vzz_1e21_V_per_m2": -0.25, "asymmetry": 0.08, "isotope": "14N", "quadrupole_coupling_size_MHz": 0.122, "highest_NQR_line_MHz": 0.094}}}, "structure": {"cell": {"a": 2.815, "c": 10.374}, "sites": [["Mn", "2a", 0, 0, 0], ["Cr", "2b", 0, 0, 0.25], ["N", "4f", "1/3", "2/3", 0.1315]], "relaxed_in": "r²SCAN", "starting_structure": "a guess, made by putting other elements into another crystal's structure, and relaxing or resizing it with learned potentials"}, "ground_state": {"method": "r²SCAN", "program": "dft", "energy_above_hull_meV_per_atom": 230, "magnetic_order": "antiferromagnetic"}, "notes_on_the_results": {"notes": ["By Löwdin's projections, Mn's d orbitals hold 5.39 electrons, and dxy + dx²−y² − (dxz + dyz)/2 − dz² is −0.02, with z along the axis of Vzz. These counts move charge from anions to cations, so they compare only between sites with like neighbours, and to about 0.03 electron. A positive imbalance makes Vzz more positive, but uneven p orbitals, which aren't counted, often outweigh it.", "At Cr and N, a coarser mesh of k-points may change the gradient by up to a quarter, or by 0.04 × 10²¹ V/m² where it is small.", "The remaining notes are on the crystal's structure and ground state.", "Another structure of this formula, one from the Materials Project in space group Pna2_1, lies 56 meV per atom below the crystal.", "In its magnetic order, a distortion strains the crystal by up to 1.8% and shifts atoms by up to 0.03 Å, which is averaged out in the structure that is given."]}, "run_times": {"this_property": ["r²SCAN single point with electric field gradients, 2 runs (16 atoms, spin-polarised): 32 s (648 k-points) and 69 s (1,320 k-points) on 16 vCPUs (AMD EPYC).", "r²SCAN single point (16 atoms, 648 k-points, spin-polarised): 42 s on 16 vCPUs (AMD EPYC).", "Together these used 38 vCPU-minutes."]}}